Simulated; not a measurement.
{"formula": "TaNb14Pd", "space_group": "Cmmm", "property": "Bader charges", "method": {"name": "r²SCAN, with Bader's analysis of the density", "program": "our DFT code", "known_error": "In our tests on over 100 crystals, our DFT code's and VASP's mean charges of an element differed by 0.01 e in the median, and by about 0.3 e at most, in perchlorates, where our DFT code's match a calculation with all the electrons."}, "notes": ["Sites are numbered by element in the order of the structure's list, and are given only where an element's atoms differ by 0.05 e or more.", "A Bader charge is not an oxidation state: in a salt it's usually smaller, and in an alloy it also counts how the atoms share the space.", "Our own script averages the atoms' charges, and gives any maximum of the density on a bond between two like atoms of a non-metal or metalloid to those atoms.", "Electrons between the atoms, as in an electride, count as an atom's unless the density has a maximum there.", "The values leave out spin–orbit coupling."], "values": {"mean_charges_e": {"Ta": -0.11, "Nb": 0.1, "Pd": -1.34}, "charges_of_unlike_sites_e": {"Nb1": 0.02, "Nb2": -0.04, "Nb3": 0.27, "Nb4": 0.05, "Nb5": 0.05, "Nb6": 0.15}, "mean_basin_volumes_Å3": {"Ta": 18.7, "Nb": 17.5, "Pd": 20.5}}, "structure": {"cell": {"a": 6.578, "b": 9.46, "c": 9.133}, "sites": [["Ta", "2a", 0, 0, 0], ["Nb", "2c", 0.5, 0, 0.5], ["Nb", "2d", 0, 0, 0.5], ["Nb", "4e", 0.25, 0.25, 0], ["Nb", "4f", 0.25, 0.25, 0.5], ["Nb", "8n", 0, 0.2498, 0.2465], ["Nb", "8o", 0.2465, 0, 0.2506], ["Pd", "2b", 0.5, 0, 0]], "relaxed_in": "r²SCAN", "starting_structure": "a calculated one from the Alexandria database"}, "ground_state": {"method": "r²SCAN", "program": "our DFT code", "energy_above_hull_meV_per_atom": 21, "magnetic_order": "none"}, "run_times": {"this_property": ["Our DFT code, r²SCAN single point with Bader charges (16 atoms, 768 k-points): 35 s on 16 vCPUs (AMD EPYC)."]}}